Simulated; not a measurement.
{"formula": "C6H8Be2F6N4", "space_group": "C2/c", "property": "effective masses", "method": {"name": "r²SCAN+rVV10 without spin–orbit coupling or phonons, as the bare bands' conductivity masses, averaged over each edge's carriers at 300 K", "program": "The DFT code and BoltzTraP2 26.3.1"}, "notes": ["A carrier's mass is the harmonic mean over directions.", "The distance to the next band is the least at one k-point, among the states within 0.1 eV of the edge.", "Values are capped at 50 mₑ. A heavier mass is only rough, and the interpolation's noise can make it far too light.", "Coordinates of k are in the reciprocal axes of the conventional cell.", "The remaining notes are on the crystal's structure and ground state.", "The gap in r²SCAN+rVV10 is typically 20 to 30% too narrow, by our tests."], "caution": "Some of these results are doubtful; see the notes after them.", "structure": {"cell": {"a": 14.487, "b": 4.543, "c": 14.111, "beta": 101.46}, "sites": [["Be", "8f", 0.2112, 0.1207, 0.2902], ["C", "8f", -0.0031, 0.2442, 0.8878], ["C", "8f", 0.0252, 0.1096, 0.9781], ["C", "8f", 0.1123, 0.2355, 0.0179], ["N", "8f", 0.0637, 0.4344, 0.8762], ["N", "8f", 0.133, 0.4283, 0.9543], ["H", "8f", 0.0655, 0.2134, 0.6674], ["H", "8f", 0.0715, 0.4227, 0.3197], ["H", "8f", 0.1591, 0.2023, 0.0865], ["H", "8f", 0.1887, 0.4285, 0.4566], ["F", "8f", 0.1094, 0.2132, 0.2503], ["F", "8f", 0.2219, 0.2188, 0.7701], ["F", "8f", 0.2431, 0.1841, 0.3972]], "relaxed_in": "r²SCAN+rVV10", "starting_structure": "a measured one from the Crystallography Open Database"}, "values": {"electron_mass_mₑ": 5.3, "electron_masses_by_direction_mₑ": {"along b": 2.6, "along a": 6.6, "normal to the ab plane": 30}, "electron_density_of_states_mass_mₑ": 4.9, "effective_density_of_conduction_states_at_300_K_per_cm3": 2.7e+20, "conduction_bottom_at": "zone-boundary point k = (1, 0, 0)", "distance_to_the_next_conduction_band_eV": 0.0, "hole_mass_mₑ": 2.9, "hole_masses_by_direction_mₑ": {"along b": 0.97, "along a": "over 50", "normal to the ab plane": "over 50"}, "hole_density_of_states_mass_mₑ": 7.7, "effective_density_of_valence_states_at_300_K_per_cm3": 5.4e+20, "valence_top_at": "zone-boundary point k = (0.5, 0.5, 0)", "distance_to_the_next_valence_band_eV": 0.0}, "ground_state": {"method": "r²SCAN+rVV10", "program": "dft", "energy_above_hull_meV_per_atom": 178, "magnetic_order": "none"}, "notes_on_the_results": {"notes": ["Holes, whose edge lies at the zone-boundary point k = (0.5, 0.5, 0): 0.97 mₑ along b, 65 along a and 1100 normal to the ab plane, with a harmonic mean of 2.85. Their density-of-states mass, with all bands and valleys, is 7.72 mₑ. At the edge's own wavevector, the next band lies 0.03 eV lower. Among the states within 0.1 eV of the edge, that vertical distance falls to zero.", "The remaining notes are on the crystal's structure and ground state.", "Its volume ends 5% smaller than in the measured structure from which it began. The calculation leaves out thermal and zero-point expansion."], "on_the_method": {"known_error": "We have no test on bands as narrow as its electrons', whose masses depend strongly on the functional, and whose real carriers often hop as small polarons, while in our tests the holes' masses of nine semiconductors were 13% off HSE06's."}}, "run_times": {"this_property": ["r²SCAN+rVV10 single point with band energies, 5 runs (52 atoms, 25 k-points): from 11 s (bands at 36 k-points) to 89 s (bands at 320 k-points) on 16 vCPUs, summing to 3.7 min.", "BoltzTraP2, band interpolation and Boltzmann transport (52 atoms, 6 bands, 471 irreducible k-points): 4 s on 4 vCPUs (AMD EPYC).", "Together these used 59 vCPU-minutes."]}}